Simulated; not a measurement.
{"formula": "K2PdAs2", "space_group": "Cmcm", "property": "refractive index and optical absorption", "method": {"name": "r²SCAN+rVV10 by independent particles, moved to HSE06's gap, without excitons, local fields, phonons or spin–orbit coupling", "program": "dft", "known_error": "In our tests on 54 crystals with direct gaps over 1.2 eV, it missed the refractive index measured below the gap by 3% on average, while Abbe numbers were about a quarter too high, and absorption near the edge was often only half the measured."}, "notes": ["The onsets share the error of HSE06's gap. In our tests on nine compounds of Pd, Pt or Ir without moments, none an oxide, fluoride or chloride, HSE06 missed the measured gap by 0.3 eV on average, either way.", "Coordinates of k are in the reciprocal axes of the conventional cell."], "caution": "Some of these results are doubtful; see the notes after them.", "structure": {"cell": {"a": 6.437, "b": 14.308, "c": 5.954}, "sites": [["K", "4c", 0, 0.2046, 0.25], ["K", "4c", 0, 0.5821, 0.25], ["Pd", "4a", 0, 0, 0], ["As", "8g", 0.1871, 0.8869, 0.25]], "relaxed_in": "r²SCAN+rVV10", "starting_structure": "a calculated one from the Materials Project"}, "values": {"refractive_index_at_long_wavelengths": 2.85, "electronic_permittivity": 8.1, "refractive_index_at_589_nm": 4.01, "refractive_index_at_589_nm_by_polarisation": {"along a": 3.48, "along b": 4.12, "along c": 4.39}, "birefringence_at_long_wavelengths": 0.21, "birefringence_at_589_nm": 0.912, "abbe_number": null, "onset_of_direct_absorption_at_1_per_μm_eV": 1.98, "onset_above_band_gap_eV": 0.45, "onset_of_direct_absorption_at_10_per_μm_eV": 2.24, "direct_absorption_at_589_nm_per_μm": 1.4, "efficiency_of_an_ideal_solar_cell_0.5_μm_thick_by_direct_absorption_percent": 20.2}, "ground_state": {"method": "r²SCAN+rVV10", "program": "dft", "energy_above_hull_meV_per_atom": 0, "magnetic_order": "none"}, "notes_on_the_results": {"notes": ["Every transition is moved up by 0.69 eV, which makes the least direct gap 1.59 eV, as in HSE06. The band gap in HSE06 is 1.53 eV, and without phonons nothing is absorbed between the two.", "The transition across r²SCAN+rVV10's least direct gap, at the zone-boundary point k = (0.5, 0.5, 0), is forbidden or nearly so: its Kane energy 2|p|²/m is under 0.01 eV. The first transition at that point whose mean Kane energy is 1 eV or more lies 0.81 eV higher.", "Direct absorption that is under 1 per μm, but can still matter in a thick piece, begins at the least direct gap of 1.59 eV.", "Some polarisation reaches 1 per μm at 1.74 eV, and at 2.18 eV all of them do, a spread of 0.44 eV. By axis, it is first reached at 1.96 eV along a, 1.74 eV along b and 2.18 eV along c.", "Up to 9 eV, the mean ε₂, smoothed, has peaks of 18 at 2.6 eV and 6.2 at 5.0 eV.", "Light of 589 nm lies above the direct gap, so the index there is the real part of a complex one, which we haven't tested and which can change fast with the wavelength. The mean index rises by 0.6341 from 656 to 486 nm, for an Abbe number of 4.8, which doesn't count, since the crystal absorbs at or near those wavelengths.", "Sunlight (AM1.5G) offers 27.8 mA/cm² above the band gap of 1.53 eV, of which a film 500 nm thick on a mirror, with no reflection at its front, absorbs 17.9 by direct transitions. With only the radiative loss of a perfect absorber with that gap, a film's efficiency would be 20.2%.", "The remaining notes are on the crystal's structure and ground state.", "At its size, the gap in r²SCAN+rVV10 is typically 20 to 40% too narrow, by our tests, and can be under half the real one."]}, "run_times": {"this_property": ["HSE06 single point with band energies (10 atoms, 75 k-points, bands at 8 k-points): 47 s on 16 vCPUs (AMD EPYC).", "r²SCAN+rVV10 single point with independent-particle optics, 2 runs (10 atoms, 120 k-points): 27 s (1 k-point for the optics, 26 empty bands) and 8.9 min (60 empty bands) on 4 vCPUs (AMD EPYC).", "Together these used 50 vCPU-minutes."]}}